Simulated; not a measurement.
{"formula": "Pd8Au2As", "space_group": "P4/mmm", "property": "relaxed structure and formation energy", "method": {"name": "r²SCAN", "program": "dft", "known_error": "On alloys and other crystals with few anions or none in our tests, it missed measured formation enthalpies by 0.05 eV per atom and volumes by 1.5% on average. Its competing phases and elements may have used any of our builds. Put on one zero, their energies agreed within 0.13 meV per atom in nine of ten, but about one magnetic run in fifty ended in another state."}, "notes": ["A learned potential took the relaxation's first steps, and DFT finished it. No distortion of lower symmetry was looked for, except any that an order of spins or orbitals brings, so the crystal may be unstable against one.", "The values with spin–orbit coupling rest on a further run, with no atom moved. All the others leave it out.", "The hull is built from a list of measured and predicted phases of these elements, in the same method. Most of those were relaxed by a learned potential and then loosely by DFT, which in a few left the potential's cell as it was.", "In our tests the cohesive energies of 22 transition metals missed by 0.4 eV per atom on average, and a compound carries its elements' errors in proportion.", "The states at the Fermi level are averaged over about 0.1 eV.", "A label such as Pd1 counts that element's sites, in the structure's order.", "The formation energy is relative to fcc Pd (ferromagnetic in r²SCAN, unlike the real metal; the moments lower that metal by about 10 meV per Pd atom), fcc Au and black As (not its usual form).", "Our list of phases has no other structure of this formula, so none was compared."], "values": {"formation_energy_eV_per_atom": -0.19, "energy_above_hull_meV_per_atom": 0, "cohesive_energy_eV_per_atom": 4.05, "band_gap_eV": 0.0, "states_at_fermi_level_per_eV_per_atom": 0.65, "unenhanced_sommerfeld_coefficient_mJ_per_K2_per_mol_of_atoms": 1.54, "density_g_per_cm3": 12.62, "volume_Å3_per_atom": 15.8, "magnetic_order": "none", "formation_energy_with_spin_orbit_eV_per_atom": -0.193, "band_gap_with_spin_orbit_eV": 0.0, "states_at_fermi_level_with_spin_orbit_per_eV_per_atom": 0.67, "dimensions_of_bonding": 3, "is_polar": false, "nearest_neighbours_Å": {"Pd–As": 2.48, "Pd–Au": 2.8, "Pd–Pd": 2.82}, "neighbours": {"Pd1": "4 Au at 2.80 Å and 8 Pd at 2.82 Å [cuboctahedron]", "Pd2": "8 Pd (4 at 2.82 and 4 at 2.83 Å) and 4 Au at 2.82 Å [cuboctahedron]", "Pd3": "2 As at 2.48 Å (107° apart), 7 Pd (4 at 2.82, 2 at 2.83 and 1 at 2.95 Å) and 2 Au at 2.85 Å", "Au": "12 Pd (4 at 2.80, 4 at 2.82 and 4 at 2.85 Å) [cuboctahedron]", "As": "8 Pd at 2.48 Å [AsPd₈ cube]"}, "shortest_distances_of_other_pairs_Å": {"Au–Au": 3.93}, "lowest_mixture_of_other_formulas": [{"formula": "Pd5As", "space_group": "C2/m", "share_of_atoms": 0.545, "formation_energy_eV_per_atom": -0.273, "structure_is_from": "the Materials Project"}, {"formula": "PdAu", "space_group": "I4_1/amd", "share_of_atoms": 0.273, "formation_energy_eV_per_atom": -0.111, "structure_is_from": "our own calculations"}, {"formula": "Pd3Au", "space_group": "Pm-3m", "share_of_atoms": 0.182, "formation_energy_eV_per_atom": -0.055, "structure_is_from": "the Materials Project"}], "energy_above_that_mixture_meV_per_atom": 0}, "structure": {"cell": {"a": 3.983, "c": 10.956}, "sites": [["Pd", "2e", 0, 0.5, 0.5], ["Pd", "2g", 0, 0, 0.3183], ["Pd", "4i", 0, 0.5, 0.1347], ["Au", "2h", 0.5, 0.5, 0.3206], ["As", "1a", 0, 0, 0]], "relaxed_in": "r²SCAN", "before_relaxation": {"source": "a guess, made by putting other elements into another crystal's structure, and relaxing or resizing it with learned potentials", "space_group": "P4/mmm", "cell": {"a": 3.982, "c": 10.998}, "sites": [["Pd", "2e", 0, 0.5, 0.5], ["Pd", "2g", 0, 0, 0.3177], ["Pd", "4i", 0, 0.5, 0.1339], ["Au", "2h", 0.5, 0.5, 0.321], ["As", "1a", 0, 0, 0]]}}, "notes_on_the_results": {"notes": ["The relaxed crystal is itself among the listed phases, one built by analogy with a form of Pt₈In₂As.", "No lower state came from starting with parallel or opposed spins. The first, coarse run had moments, which died in the relaxation."]}, "run_times": {"relaxation_and_ground_state": ["The learned potential PET-MAD, first guess at the structure, which DFT may not use (11 atoms): 9 s on 4 vCPUs (AMD EPYC).", "r²SCAN single point, 10 runs (11 atoms): from 11 s (200 k-points, light settings) to 37 s (196 k-points, spin-polarised, light settings) on 4 vCPUs (AMD EPYC), summing to 3.2 min.", "r²SCAN single point, 2 runs (22 atoms, spin-polarised, light settings): 18 s (98 k-points) and 33 s (100 k-points) on 16 vCPUs (AMD EPYC).", "r²SCAN relaxation, 2 runs (11 atoms, 256 k-points, spin-polarised): 17 s (4 steps) and 21 s (5 steps) on 16 vCPUs (AMD EPYC).", "r²SCAN single point with band energies (11 atoms, 256 k-points, bands at 126 k-points): 12 s on 16 vCPUs (AMD EPYC).", "r²SCAN single point with density of states (11 atoms, 150 k-points, 1,200-point k-mesh for the density of states): 11 s on 16 vCPUs (AMD EPYC).", "r²SCAN+SOC single point with density of states (11 atoms, 150 k-points, 1,200-point k-mesh for the density of states): 38 s on 16 vCPUs (AMD EPYC).", "Together these used 53 vCPU-minutes."]}}